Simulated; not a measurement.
{"formula": "Ba2CaNpS6", "space_group": "P2_1/c", "property": "orbital make-up of the electronic states", "method": {"name": "r²SCAN+rVV10, with Löwdin's projections of the states", "program": "our DFT code", "known_error": "In our tests on 61 crystals, our DFT code and VASP agreed within 0.05 eV on a centre and 1 point on a share nine times in ten, but another choice of orbitals often changes a share by 10 to 60% of itself, and typically moves a centre by 0.1 eV, or by 0.3 for an early metal's d and 0.7 for a metal's p."}, "notes": ["Our DFT code projects the states on free atoms' orbitals, made orthogonal by Löwdin's method, and our own script averages over energy, so counts and shares are approximate.", "A shell's centre is the mean energy of the middle 80% of its filled states, over all its element's atoms, and its marks are the means around their 10% and 90% points. Its count includes its share of the bonds, so a formally empty shell has one too.", "Energies are from the valence-band top, and states are counted down to −12 eV, or −17 for Ba 5p, Np 6d and S 3p. A shell may have gaps between its marks, so its centre is a mean and needn't be a level. Weight in a distant band can pull a mark far out, and the centre too.", "In reality the 5f states of Np are much changed by spin–orbit coupling and by correlation, which are left out, so their figures are only a rough guide.", "The shares of the highest filled and the lowest empty state are means over any states that are degenerate with them. Those within 0.3 eV can differ, since a flatter band nearby can outweigh that state.", "The rest of the states lies in shells that aren't named, such as most elements' outer s, or in no orbital, as between the atoms. Most metals' empty p shells aren't projected on, so their neighbours' counts and shares take in part of that weight.", "The empty d shells of Ba and Ca are projected on for the shares, and not for the counts.", "The d shells of Ba, Ca and Np are wide enough to take in part of the neighbours' states, so their weight in the filled states can be too high.", "These states are calculated without spin–orbit coupling, which would split Ba 5p.", "The remaining notes are on the crystal's structure and ground state.", "A partly filled 5f shell has several states in r²SCAN, and a calculation can end in one that is up to 0.1 eV per atom above the lowest, with another gap and another ranking of the magnetic orders.", "The ground state's moments on neptunium are the spins alone, without the orbital moments that spin–orbit coupling brings. The real moments on neptunium, and their order, may be quite different, or they may vanish.", "r²SCAN puts the filled 5f levels of neptunium too high and the empty ones too low, so the real gap may be much wider than r²SCAN's.", "r²SCAN+rVV10 can choose the wrong magnetic order, or give one to a crystal that really has none."], "values": {"filled_shells": {"Ba 5p": {"electrons_per_atom": 6.0, "centre_eV": -11.8, "lower_mark_eV": -12.4, "upper_mark_eV": -10.7}, "Np 6d": {"electrons_per_atom": 2.9, "centre_eV": null, "lower_mark_eV": null, "upper_mark_eV": -1.8}, "Np 5f": {"electrons_per_atom": 3.9, "centre_eV": -1.02, "lower_mark_eV": -1.7, "upper_mark_eV": -0.6}, "S 3p": {"electrons_per_atom": 4.8, "centre_eV": -1.48, "lower_mark_eV": -2.7, "upper_mark_eV": -0.3}}, "shares_within_0.3_eV_of_the_valence_band_top_percent": {"S 3p": 90, "Ba 5d": 4, "Np 5f": 2, "Ca 3d": 1, "the rest": 2}, "shares_within_0.3_eV_of_the_conduction_band_bottom_percent": {"Np 5f": 70, "S 3p": 22, "Ca 3d": 2, "Ba 5d": 2, "the rest": 4}, "shares_of_the_highest_filled_state_percent": {"S 3p": 93, "Ba 5d": 3, "Ca 3d": 1, "Np 6d": 1, "the rest": 2}, "shares_of_the_lowest_empty_state_percent": {"Np 5f": 62, "S 3p": 27, "Ca 3d": 2, "Ba 5d": 2, "the rest": 7}}, "structure": {"cell": {"a": 7.12, "b": 7.409, "c": 12.477, "beta": 124.84}, "sites": [["Ba", "4e", 0.2658, 0.0636, 0.7492], ["Ca", "2a", 0, 0, 0], ["Np", "2d", 0.5, 0, 0.5], ["S", "4e", 0.1781, 0.0166, 0.2608], ["S", "4e", 0.2527, 0.69, 0.0418], ["S", "4e", 0.3561, 0.2136, 0.0436]], "relaxed_in": "r²SCAN+rVV10", "starting_structure": "a calculated one from the Alexandria database"}, "ground_state": {"method": "r²SCAN+rVV10", "program": "our DFT code", "energy_above_hull_meV_per_atom": 84, "magnetic_order": "antiferromagnetic"}, "notes_on_the_results": {"notes": ["Part of Np 6d lies far down, among the s bands, which pull its lower mark down to −11.6 eV, and can pull its centre too, which comes out at −4.29 eV, so neither is given as a value.", "The highest energy at which Ba 5p holds most of the states is −11.56 eV, with no empty range between that and the next filled states."]}, "run_times": {"this_property": ["Our DFT code, r²SCAN+rVV10 single point with density of states, 2 runs (40 atoms, 36 k-points, 200-point k-mesh for the density of states, spin-polarised): 12 to 15 min each on 16 vCPUs (Intel Xeon).", "Of these, the runs added for the analysis of the shells (methods run: r²SCAN+rVV10) used 3.3 vCPU-hours.", "Of these, the runs added for the analysis of the band edges (methods run: r²SCAN+rVV10) used 4.0 vCPU-hours.", "A calculation may also rest on runs that weren't added for it."]}}